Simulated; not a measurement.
{"formula": "Cs2TlLaF6", "space_group": "P2_1/c", "property": "relaxed structure and formation energy", "method": {"name": "r²SCAN", "program": "our DFT code", "known_error": "On oxides and halides in our tests, it missed measured formation enthalpies by 0.07 eV per atom and volumes by 1% on average. Its competing phases and elements may have used any of our builds. Put on one zero, their energies agreed within 0.13 meV per atom in nine of ten, but about one magnetic run in fifty ended in another state."}, "notes": ["A learned potential took the relaxation's first steps, and DFT finished it. No distortion of lower symmetry was looked for, except any that an order of spins or orbitals brings, so the crystal may be unstable against one.", "The values with spin–orbit coupling rest on a further run, with no atom moved. All the others leave it out. In our tests on six compounds, our DFT code and VASP differed by 0.01 eV per atom on average in the coupling's effect on the formation energy.", "The hull is built from a list of measured and predicted phases of these elements, in the same method. Most of those were relaxed by a learned potential and then loosely by DFT, which in a few left the potential's cell as it was.", "Without spin–orbit coupling, which lowers free atoms of Tl, Pb, Bi and Po, the cohesive energy is too high.", "A label such as F1 counts that element's sites, in the structure's order.", "Without spin–orbit coupling, the gap in r²SCAN of a halide of Tl or Pb is typically about 10% too narrow.", "With spin–orbit coupling a gap in r²SCAN is usually too narrow, so it needn't be nearer the real one than the gap without."], "structure": {"cell": {"a": 6.919, "b": 7.048, "c": 11.949, "beta": 125.06}, "sites": [["Cs", "4e", 0.2372, 0.039, 0.7488], ["Tl", "2a", 0, 0, 0], ["La", "2d", 0.5, 0, 0.5], ["F", "4e", 0.1914, 0.1912, 0.4592], ["F", "4e", 0.2588, 0.7359, 0.4473], ["F", "4e", 0.3591, 0.0365, 0.2714]], "relaxed_in": "r²SCAN", "before_relaxation": {"source": "a calculated one from the Alexandria database", "space_group": "P2_1/c", "cell": {"a": 7, "b": 7.125, "c": 12.132, "beta": 125.04}, "sites": [["Cs", "4e", 0.239, 0.0377, 0.7489], ["Tl", "2a", 0, 0, 0], ["La", "2d", 0.5, 0, 0.5], ["F", "4e", 0.1915, 0.1872, 0.4593], ["F", "4e", 0.2648, 0.7352, 0.4481], ["F", "4e", 0.3609, 0.0368, 0.274]]}}, "values": {"formation_energy_eV_per_atom": -3.298, "energy_above_hull_meV_per_atom": 47, "cohesive_energy_eV_per_atom": 4.56, "band_gap_eV": 5.51, "gap_is_direct": false, "least_direct_gap_eV": 5.62, "density_g_per_cm3": 5.03, "volume_Å3_per_atom": 23.85, "magnetic_order": "none", "formation_energy_with_spin_orbit_eV_per_atom": -3.279, "band_gap_with_spin_orbit_eV": 5.15, "least_direct_gap_with_spin_orbit_eV": 5.15, "dimensions_of_bonding": 3, "is_polar": false, "nearest_neighbours_Å": {"La–F": 2.33, "Tl–F": 2.73, "Cs–F": 2.99}, "neighbours": {"Cs": "8 F at 2.99 to 3.57 Å [2 more F at 4.03 to 4.12 Å]", "Tl": "6 F (2 at 2.73, 2 at 2.74 and 2 at 2.77 Å) [TlF₆ octahedron, angles 86 to 94°]", "La": "6 F at 2.33 Å [LaF₆ octahedron]", "F1": "1 La at 2.33 Å, 1 Tl at 2.73 Å and 3 Cs (1 at 3.02, 1 at 3.31 and 1 at 3.46 Å)", "F2": "1 La at 2.33 Å, 1 Tl at 2.77 Å and 3 Cs (1 at 3.00, 1 at 3.25 and 1 at 3.57 Å)", "F3": "1 La at 2.33 Å, 1 Tl at 2.74 Å and 2 Cs at 2.99 and 3.08 Å"}, "lowest_mixture_of_other_formulas": [{"formula": "Cs2LaF5", "space_group": "Pnma", "share_of_atoms": 0.8, "formation_energy_eV_per_atom": -3.711, "structure_is_from": "Alexandria"}, {"formula": "TlF", "space_group": "Pbcm", "share_of_atoms": 0.2, "formation_energy_eV_per_atom": -1.882, "structure_is_from": "the Materials Project"}], "energy_above_that_mixture_meV_per_atom": 47}, "notes_on_the_results": {"notes": ["Through its 6 F, Tl shares corners with 6 La. Through its 6 F, La shares corners with 6 Tl. That count leaves out Cs.", "The formation energy is relative to bcc Cs, hcp Tl, double hcp La and F₂ molecules.", "Another structure of this formula, one built by analogy with a form of Cs₂TlYF₆, in space group Fm-3m, lies 27 meV per atom above the crystal.", "No moments survive from a start with parallel spins.", "The band gap is indirect, from the zone-boundary point k = (0.5, 0, 0) to a point near k = (0.08, 0, −0.54). The least direct gap lies at the zone-boundary point k = (0.5, 0, 0). Here k is in the reciprocal axes of the conventional cell."]}, "run_times": {"relaxation_and_ground_state": ["The learned potential PET-MAD, first guess at the structure, which DFT may not use (20 atoms): 10 s on 4 vCPUs (AMD EPYC).", "Our DFT code, r²SCAN single point, 2 runs (20 atoms): 19 s (18 k-points) and 41 s (24 k-points, spin-polarised) on 4 vCPUs (Intel Xeon).", "Our DFT code, r²SCAN single point (20 atoms, 90 k-points): 13 s on 16 vCPUs (Intel Xeon).", "Our DFT code, r²SCAN relaxation (20 atoms, 24 k-points, 4 steps): 12 s on 16 vCPUs (Intel Xeon).", "Our DFT code, r²SCAN single point with band energies, 2 runs (20 atoms, 24 k-points): 21 s (bands at 64 k-points) and 24 s (bands at 71 k-points) on 16 vCPUs (Intel Xeon).", "Our DFT code, r²SCAN single point with band energies (20 atoms, 24 k-points, bands at 10 k-points): 29 s on 4 vCPUs (Intel Xeon).", "Our DFT code, r²SCAN+SOC single point with band energies, 2 runs (20 atoms, 18 k-points): 28 s (with a search for the band edges over many further k-points) and 33 s (bands at 13 k-points) on 16 vCPUs (Intel Xeon).", "Together these used 42 vCPU-minutes."]}}